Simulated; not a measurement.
{"formula": "Ba6Pt2HI3", "space_group": "C2/m", "property": "plasma frequency and Fermi velocity", "method": {"name": "r²SCAN+rVV10", "program": "The DFT code and BoltzTraP2 26.3.1", "known_error": "In our tests on 28 metals, its plasma frequencies missed the measured ones by 13% in the median and were mostly too high, most of all in the magnets Fe and FeSn, at 1.7 and 2.6 times the measured."}, "notes": ["BoltzTraP2 interpolated the bands from 999 irreducible k-points. The sums over the Fermi surface are at 300 K, without spin–orbit coupling. The plasma frequency is Drude's, unscreened. All electrons are taken to have one mean free path λ, which isn't calculated. Correlations that make electrons heavier are left out."], "structure": {"cell": {"a": 7.728, "b": 13.372, "c": 8.96, "beta": 106.68}, "sites": [["Ba", "4i", 0.2652, 0, 0.7992], ["Ba", "8j", 0.232, 0.1656, 0.1992], ["Pt", "4g", 0, 0.3335, 0], ["H", "2a", 0, 0, 0], ["I", "2d", 0, 0.5, 0.5], ["I", "4h", 0, 0.1685, 0.5]], "relaxed_in": "r²SCAN+rVV10", "starting_structure": "a calculated one from the Alexandria database"}, "values": {"plasma_frequency_eV": 2.38, "rms_fermi_velocity_1e5_m_per_s": 3.4, "resistivity_times_mean_free_path_1e-16_ohm_m2": 31.0, "lowest_plasma_frequency_eV": 1.64, "highest_plasma_frequency_eV": 2.69, "resistivity_times_mean_free_path_along_best_axis_1e-16_ohm_m2": 24.2, "resistivity_times_mean_free_path_along_worst_axis_1e-16_ohm_m2": 59.0}, "ground_state": {"method": "r²SCAN+rVV10", "program": "dft", "energy_above_hull_meV_per_atom": 28, "magnetic_order": "none"}, "notes_on_the_results": {"notes": ["The plasma frequency is 2.69 eV along a, 2.66 along b and 1.64 normal to the ab plane, with a root mean square of 2.38. On their own k-mesh, these sums have 0.69 states per eV and atom at the Fermi level.", "The resistivity times λ is 24.2 × 10⁻¹⁶ Ω m² along a, 25.9 along b and 59.0 normal to the ab plane, with a harmonic mean of 31.0."]}, "run_times": {"this_property": ["r²SCAN+rVV10 single point with band energies, 7 runs (12 atoms, 100 k-points): from 10 s (bands at 55 k-points) to 83 s (bands at 999 k-points) on 16 vCPUs, summing to 4.5 min.", "BoltzTraP2, band interpolation and Boltzmann transport, 4 runs (12 atoms, 5 bands): from 2 s (55 irreducible k-points) to 4 s (999 irreducible k-points) on 4 vCPUs (Intel Xeon), summing to 10 s.", "Together these used 73 vCPU-minutes."]}}